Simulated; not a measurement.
{"formula": "Ba2InGa4Ge3", "space_group": "P-4m2", "property": "relaxed structure and formation energy", "method": {"name": "r²SCAN", "program": "dft", "known_error": "On alloys and other crystals with few anions or none in our tests, it missed measured formation enthalpies by 0.05 eV per atom and volumes by 1.5% on average. Its competing phases and elements may have used any of our builds. Put on one zero, their energies agreed within 0.13 meV per atom in nine of ten, but about one magnetic run in fifty ended in another state."}, "notes": ["The hull is built from a list of measured and predicted phases of these elements, in the same method. Most of those were relaxed by a learned potential and then loosely by DFT, which in a few left the potential's cell as it was.", "The states at the Fermi level are averaged over about 0.1 eV.", "A label such as Ga1 counts that element's sites, in the structure's order.", "Our list of phases has no other structure of this formula, so none was compared."], "structure": {"cell": {"a": 4.837, "c": 10.205}, "sites": [["Ba", "2g", 0, 0.5, 0.2553], ["In", "1a", 0, 0, 0], ["Ga", "1c", 0.5, 0.5, 0.5], ["Ga", "1d", 0, 0, 0.5], ["Ga", "2g", 0, 0.5, 0.8691], ["Ge", "1b", 0.5, 0.5, 0], ["Ge", "2g", 0, 0.5, 0.616]], "relaxed_in": "r²SCAN", "before_relaxation": {"source": "a calculated one from the Alexandria database", "space_group": "P-4m2", "cell": {"a": 4.643, "c": 11.563}, "sites": [["Ba", "2g", 0, 0.5, 0.2541], ["In", "1a", 0, 0, 0], ["Ga", "1c", 0.5, 0.5, 0.5], ["Ga", "1d", 0, 0, 0.5], ["Ga", "2g", 0, 0.5, 0.8631], ["Ge", "1b", 0.5, 0.5, 0], ["Ge", "2g", 0, 0.5, 0.6215]]}}, "values": {"formation_energy_eV_per_atom": -0.412, "energy_above_hull_meV_per_atom": 83, "cohesive_energy_eV_per_atom": 3.36, "band_gap_eV": 0.0, "states_at_fermi_level_per_eV_per_atom": 0.25, "unenhanced_sommerfeld_coefficient_mJ_per_K2_per_mol_of_atoms": 0.59, "density_g_per_cm3": 6.16, "volume_Å3_per_atom": 23.88, "magnetic_order": "none", "dimensions_of_bonding": 3, "is_polar": false, "nearest_neighbours_Å": {"Ga–Ge": 2.58, "In–Ga": 2.76, "Ba–Ga": 3.48}, "neighbours": {"Ba": "8 Ga (4 at 3.48 and 4 at 3.65 Å), 2 In at 3.55 Å and 7 Ge (2 at 3.55, 4 at 3.66 and 1 at 3.68 Å)", "In": "4 Ga at 2.76 Å, 4 Ge at 3.42 Å and 4 Ba at 3.55 Å", "Ga1 and Ga2": "4 Ge at 2.69 Å, 4 Ga at 3.42 Å and 4 Ba at 3.48 Å", "Ga3": "3 Ge (1 at 2.58 and 2 at 2.76 Å), 2 In at 2.76 Å and 4 Ba at 3.65 Å", "Ge1": "4 Ga at 2.76 Å, 4 In at 3.42 Å and 4 Ba at 3.55 Å", "Ge2": "5 Ga (1 at 2.58 and 4 at 2.69 Å) and 5 Ba (4 at 3.66 and 1 at 3.68 Å)"}, "lowest_mixture_of_other_formulas": [{"formula": "BaGa2Ge2", "space_group": "Pnma", "share_of_atoms": 0.75, "formation_energy_eV_per_atom": -0.49, "structure_is_by_analogy": true}, {"formula": "BaGa4", "space_group": "I4/mmm", "share_of_atoms": 0.125, "formation_energy_eV_per_atom": -0.509, "structure_is_from": "the Materials Project"}, {"formula": "BaIn4", "space_group": "I4/mmm", "share_of_atoms": 0.125, "formation_energy_eV_per_atom": -0.513, "structure_is_from": "the Materials Project"}], "energy_above_that_mixture_meV_per_atom": 83}, "notes_on_the_results": {"notes": ["DFT reaches this structure both by itself and after a learned potential has taken the relaxation's first steps. No distortion of lower symmetry was looked for, except any that an order of spins or orbitals brings, so the crystal may be unstable against one.", "The formation energy is relative to bcc Ba, tetragonal In, α-Ga and diamond Ge.", "No lower state came from starting with parallel or opposed spins."]}, "run_times": {"relaxation_and_ground_state": ["The learned potential PET-MAD, first guess at the structure, which DFT may not use (10 atoms): 12 s on 4 vCPUs (AMD EPYC).", "r²SCAN single point, 9 runs: from 12 s (10 atoms, 150 k-points, light settings) to 34 s (20 atoms, 64 k-points, spin-polarised, light settings) on 4 vCPUs (AMD EPYC), summing to 3.0 min.", "r²SCAN single point (20 atoms, 75 k-points, spin-polarised, light settings): 13 s on 16 vCPUs (AMD EPYC).", "r²SCAN relaxation (10 atoms, 192 k-points, 5 steps): 13 s on 16 vCPUs (AMD EPYC).", "r²SCAN relaxation, 2 runs (10 atoms, 64 k-points): 15 s (2 steps) and 30 s (8 steps) on 4 vCPUs (AMD EPYC).", "r²SCAN single point with band energies (10 atoms, 192 k-points, bands at 121 k-points): 13 s on 16 vCPUs (AMD EPYC).", "Together these used 26 vCPU-minutes."]}}